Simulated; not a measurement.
{"formula": "GeV4Se8", "space_group": "I-4m2", "property": "band gap", "method": {"name": "HSE06, without phonons or spin–orbit coupling", "program": "dft", "known_error": "In our tests HSE06 left no gap in two magnets that are measured to have one of about 1 eV or more."}, "notes": ["The calculation keeps the crystal's symmetry, so it could miss a gap that needs orbitals or charges to order, or atoms to pair.", "The remaining notes are on the crystal's structure and ground state.", "Without a U, r²SCAN can turn an insulating sulfide or selenide with moments into a metal, as r²SCAN did GaV₄S₈ in our tests, though most such metals had no gap in HSE06 either.", "r²SCAN can give a metal moments that are too large, or that the real one lacks, and can choose the wrong order."], "values": {"band_gap_eV": 0.0}, "structure": {"cell": {"a": 7.421, "c": 10.172}, "sites": [["Ge", "2a", 0, 0, 0], ["V", "8i", 0.2261, 0, 0.3982], ["Se", "8i", 0.244, 0, 0.6343], ["Se", "8i", 0.2742, 0, 0.1343]], "relaxed_in": "r²SCAN", "starting_structure": "a calculated one from the Materials Project"}, "ground_state": {"method": "r²SCAN", "program": "dft", "energy_above_hull_meV_per_atom": 0, "band_gap_eV": 0.0, "magnetic_order": "ferromagnetic"}, "notes_on_the_results": {"notes": ["It isn't counted as a half-metal in HSE06: the majority spin has a gap of 0.48 eV, but the Fermi level lies at or beyond its lower edge.", "The remaining notes are on the crystal's structure and ground state.", "The crystal's relaxation began in space group F-43m with 13 atoms in the primitive cell, and didn't keep that symmetry."]}, "run_times": {"this_property": ["HSE06 single point with band energies (13 atoms, 75 k-points, bands at 5 k-points, spin-polarised): 6.8 min on 16 vCPUs (AMD EPYC).", "HSE06 single point with band energies (13 atoms, 75 k-points, bands at 5 k-points, spin-polarised): 4.9 min on 32 vCPUs (AMD EPYC).", "PBEsol+U single point, 2 runs (13 atoms, 2×2×2 k-mesh, spin-polarised): 7 to 9 s each on 4 vCPUs (AMD EPYC).", "PBEsol+U search for the lowest filling of the orbitals (13 atoms, 2×2×2 k-mesh, spin-polarised, light settings): 61 s on 4 vCPUs (AMD EPYC).", "Together these used 4.5 vCPU-hours."]}}